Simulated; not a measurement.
{"formula": "C12H10CuN2O6", "space_group": "Cc", "property": "altermagnetism and spin splitting", "method": {"name": "r²SCAN+rVV10", "program": "dft", "known_error": "Its classing of a given order agreed with a second analysis for all 137 antiferromagnets in our tests, and r²SCAN overstated the largest splitting by 40% in the one metal that we set against photoemission (Yang et al., arXiv:2405.12575)."}, "notes": ["These values belong to the calculated collinear order, which may well not be the real one, and another order would have others.", "In the calculated order, spins are opposed in all of the Cu–Cu pairs at 6.15 Å and in none at 7.00 Å. The real crystal's pattern can be another.", "The remaining notes are on the crystal's structure and ground state.", "r²SCAN binds monovalent Cu in oxides too weakly against divalent Cu and the metal, by about 0.1 eV for each Cu atom in our test against measurement. So it makes Cu₂O unstable against CuO and Cu, though the real one is stable.", "Without a U, the gap in r²SCAN+rVV10 of a compound with moments on an open d shell can be several times too narrow.", "r²SCAN+rVV10 can choose the wrong magnetic order, or give one to a crystal that really has none."], "caution": "Some of these results are doubtful; see the notes after them.", "values": {"is_altermagnet": true, "largest_spin_moment_within_a_sphere_μB": 0.67, "wave_type": "d", "mean_splitting_in_the_top_1_eV_of_filled_states_eV": 0.006, "mean_splitting_in_the_bottom_1_eV_of_empty_states_eV": 0.018, "largest_splitting_in_those_filled_states_eV": 0.031, "is_clearly_below_other_sorts_of_order": false, "best_other_order_less_best_altermagnet_meV_per_magnetic_atom": 0.0}, "structure": {"cell": {"a": 11.277, "b": 8.283, "c": 12.259, "beta": 94.66}, "sites": [["N", "4a", 0, 0.0162, 0], ["N", "4a", 0.0096, 0.0227, 0.3213], ["H", "4a", 0.0412, 0.318, 0.0558], ["H", "4a", 0.1274, 0.4147, 0.5437], ["H", "4a", 0.1358, 0.2092, 0.7311], ["H", "4a", 0.2088, 0.1743, 0.2424], ["H", "4a", 0.1924, 0.1522, 0.4954], ["H", "4a", 0.2198, 0.4844, 0.7182], ["H", "4a", 0.2397, 0.1197, 0.1237], ["H", "4a", 0.3372, 0.134, 0.4476], ["H", "4a", 0.3048, 0.2991, 0.5314], ["H", "4a", 0.3549, 0.1078, 0.9115], ["Cu", "4a", 0.0147, 0.0283, 0.1616], ["C", "4a", 0.0336, 0.0807, 0.9053], ["C", "4a", 0.0814, 0.3509, 0.9818], ["C", "4a", 0.0827, 0.2417, 0.895], ["C", "4a", 0.1304, 0.4964, 0.4752], ["C", "4a", 0.1309, 0.2927, 0.7988], ["C", "4a", 0.181, 0.4497, 0.3801], ["C", "4a", 0.1787, 0.4454, 0.7907], ["C", "4a", 0.2685, 0.2177, 0.4675], ["C", "4a", 0.3938, 0.2808, 0.0571], ["C", "4a", 0.4151, 0.2152, 0.789], ["C", "4a", 0.4507, 0.3698, 0.973], ["C", "4a", 0.4574, 0.3449, 0.8626], ["O", "4a", 0.1795, 0.1132, 0.178], ["O", "4a", 0.2359, 0.3053, 0.3689], ["O", "4a", 0.341, 0.1497, 0.0337], ["O", "4a", 0.3645, 0.0897, 0.8305], ["O", "4a", 0.3992, 0.3466, 0.151], ["O", "4a", 0.4266, 0.227, 0.6902]], "relaxed_in": "r²SCAN+rVV10", "starting_structure": "a measured one from the Crystallography Open Database"}, "ground_state": {"method": "r²SCAN+rVV10", "program": "dft", "energy_above_hull_meV_per_atom": 211, "magnetic_order": "antiferromagnetic"}, "notes_on_the_results": {"notes": ["It is an altermagnet, of d-wave type. No translation or inversion takes one spin's atoms to the other's, but a glide reflection does. So the two spins' bands are split, with a sign that changes across two surfaces through Γ. Of the orders that were searched, the best that isn't an altermagnet lies within 0.5 meV per Cu of it, which is too close to rank. That compares the best order of each sort on the structure and k-points of the search's rougher runs, and so leaves out what each gains by relaxing. An order that alternates from cell to cell is no altermagnet. For each of the 5 distinct ways to double the cell, the one that is most like this order was also run, with no atom moved from this order's own relaxed structure. The lowest of those, which alternates across the (110) planes, lies within 0.5 meV per Cu of it, which is too close to rank. The energy that is given for the best other order counts the lowest of the doubled cells too.", "The splittings leave out spin–orbit coupling, and are between each band and the same band of the other spin at its k-point. A mean splitting is over a mesh of 251 k-points that is skewed to keep off the planes where symmetry allows no splitting. The largest splitting found in the top 1 eV of the filled states is 0.031 eV, between −0.79 and −0.76 eV from the valence top, at the zone-boundary point k = (0.5, 0.5, 0). Bands are paired in order of energy, which understates a splitting where they cross. Here k is in the reciprocal axes of the conventional cell.", "The remaining notes are on the crystal's structure and ground state.", "Its volume ends 5% smaller than in the measured structure from which it began. The calculation leaves out thermal and zero-point expansion."]}, "run_times": {"this_property": ["r²SCAN+rVV10 single point with band energies (62 atoms, 72 k-points, bands at 125 k-points, spin-polarised): 3.6 min on 16 vCPUs (AMD EPYC).", "r²SCAN+rVV10 single point, 6 runs (spin-polarised): from 81 s to 2.3 min (both of those: 124 atoms, 32 k-points) on 16 vCPUs (AMD EPYC), summing to 11 min.", "Together these used 4.0 vCPU-hours."]}}